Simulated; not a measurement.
{"reaction": "HfCp2(OEt)2 → HfCp2(OEt) + OEt", "what": "Loss of OEt from bis(cyclopentadienyl)diethoxohafnium as a radical, in the gas", "ligands": {"Cp": "cyclopentadienyl", "OEt": "ethoxo"}, "about": "Each species is calculated as one uncharged molecule in vacuum, in its lowest form found, whatever its form in a real solid, liquid or vapour. Molecules are chosen to fill series, and some have never been made.", "series": ["Loss of OEt from MCp2(OEt)2 as a radical, in the gas", "Loss of X from HfCp2X2 as a radical, in the gas", "Loss of OEt from Hf(OEt)ₙCp₄₋ₙ as a radical, in the gas"], "method": {"program": "The DFT code, in Gaussian basis sets, with all electrons and scalar relativity (X2C).", "structures": "Shapes, conformers and spins were searched with the learned potential OrbMol-v2. The lowest few of each spin were then relaxed in PBE0-D3(BJ), which also gave the harmonic vibrations. That used x2c-TZVPPall on C and H, and the energies' basis on other atoms.", "energies": "Single points on those structures, each with a search for lower electronic states, in x2c-TZVPPall (quadruple zeta from K on) with added diffuse functions, and with no counterpoise correction. Open shells are unrestricted, and so is a singlet where that lowers it. Each species has the spin that is lowest in ωB97M-V, which is the main method. ωB97M(2) is a double hybrid. Its second-order term can fail badly for a partly filled d shell, above all in the first row.", "CCSD(T)": "On restricted Hartree–Fock orbitals, in x2c-TZVPPall, plus MP2's change on going to x2c-QZVPPall with added diffuse functions. Hf to Hg instead have cc-pwCVTZ-PP and cc-pwCVQZ-PP, with core potentials. The valence is correlated, with any shells just under it, and the rest is frozen. It isn't extrapolated to a complete basis.", "thermal_terms": "An ideal gas at 1 bar, of rigid rotors with PBE0-D3(BJ)'s unscaled harmonic vibrations. The entropy of modes under about 100 cm⁻¹ is damped by Grimme's formula. Only one conformer counts, so entropies and free energies of floppy molecules are rough. All the methods share these terms, and the spin–orbit shift.", "charges_and_bond_orders": "Intrinsic charges and spin populations come from the DFT code's own form of intrinsic atomic orbitals, and bond orders are Wiberg–Mayer indices in similar orbitals.", "spin_orbit_coupling": "Its shift is that of self-consistent two-component PBE0, in a triple-zeta basis with spin–orbit core potentials on heavy atoms. A light degenerate radical has its first-order lowering instead, and a free F, Cl or Br atom has its hydride's shift plus that lowering (an atom's from the DFT code's built-in PBE atom)."}, "check_against_measurements": "This reaction counts as unchecked, as the check had too few cases like it. On 30 measured transition metals' bond enthalpies (nearly all to F, Cl or methyl, and none of them to Zr or Hf), ωB97M-V is off by a mean of 18 kJ/mol (4.8%), and passes the marks that were set beforehand.", "check_of_the_search": "Of 139 random reactions that were searched again, with 2.5 times the effort and other random starts, 0 of 263 species and 2 of 32 saddles came out over 4 kJ/mol lower. The largest fall in a barrier was 41 kJ/mol (13%). The reaction enthalpies moved by a mean of 0.1 kJ/mol (0.04%). That leaves out 1 whose repeat hadn't ended.", "products_less_reactants": {"enthalpy_at_298_K_kJ_per_mol": {"ωB97M-V": 419.3, "PBE0-D3(BJ)": 396.4, "r²SCAN-D4": 397.7, "ωB97M(2)": 425.1, "CCSD(T)": 434.0}, "agreement": "The 5 values agree on its sign. They span 38 kJ/mol, or 9% of ωB97M-V's.", "its_parts_kJ_per_mol": {"ωB97M-V electronic energy": 434.6, "spin–orbit shift": 0.0, "PBE0-D3(BJ) zero-point energy": -17.6, "heating to 298 K": 2.3}, "PBE0-D3(BJ)_entropy_at_298_K_J_per_mol_K": 216, "ωB97M-V_Gibbs_energy_at_1_bar_kJ_per_mol": {"298 K": 355, "500 K": 310, "700 K": 266}, "D3(BJ)_dispersion's_part_of_PBE0's_value_kJ_per_mol": 22.5}, "the_broken_bond_in_PBE0-D3(BJ)": {"ligand": "OEt", "distances_Å": {"Hf–O": 1.952}, "bond_order": 0.93, "relaxed_force_constant_N_per_m": 269, "ligand's_intrinsic_charge_e": -0.38, "ligand's_Bader_charge_e": -0.67, "electronic_energy_to_part_the_unrelaxed_fragments_kJ_per_mol": 465, "their_relaxation_afterwards_kJ_per_mol": {"the rest": -48, "the ligand": -5}}, "ceilings_on_the_rate": {"method": "A rough ceiling, as no path was searched: the equilibrium constant, times the rate at which the two products would rejoin if every collision of hard spheres 5 Å across did so, and at most kT/h. A barrier to rejoining, a change of spin or the need to line up makes the real rate lower, perhaps by powers of ten. It's the forward rate alone, in the high-pressure limit, so a small molecule at a reactor's pressure can be far slower, and a surface far faster. The rates aren't checked against measurements, and an error of 10 kJ/mol changes one 8-fold at 300 °C. The methods share their entropies, whose error can be tenfold too, and isn't in the spread.", "200 °C": {"log10_of_the_rate_per_s": {"ωB97M-V": -25.1, "PBE0-D3(BJ)": -22.6, "r²SCAN-D4": -22.8, "ωB97M(2)": -25.8, "CCSD(T)": -26.8}, "spread_across_methods_in_powers_of_ten": 4.1, "in_ωB97M-V": {"set_by": "the products' parting", "ΔH_kJ_per_mol": 418, "log10_of_the_prefactor_of_exp(−ΔH/RT)_per_s": 21.0}}, "300 °C": {"log10_of_the_rate_per_s": {"ωB97M-V": -17.1, "PBE0-D3(BJ)": -15.0, "r²SCAN-D4": -15.1, "ωB97M(2)": -17.6, "CCSD(T)": -18.4}, "spread_across_methods_in_powers_of_ten": 3.4, "in_ωB97M-V": {"set_by": "the products' parting", "ΔH_kJ_per_mol": 418, "log10_of_the_prefactor_of_exp(−ΔH/RT)_per_s": 21.0}}, "400 °C": {"log10_of_the_rate_per_s": {"ωB97M-V": -11.4, "PBE0-D3(BJ)": -9.7, "r²SCAN-D4": -9.8, "ωB97M(2)": -11.9, "CCSD(T)": -12.6}, "spread_across_methods_in_powers_of_ten": 2.9, "in_ωB97M-V": {"set_by": "the products' parting", "ΔH_kJ_per_mol": 417, "log10_of_the_prefactor_of_exp(−ΔH/RT)_per_s": 20.9}}}, "species": [{"species": "HfCp2(OEt)2", "name": "bis(cyclopentadienyl)diethoxohafnium", "formula": "C14H20HfO2", "spin": "singlet", "starts_relaxed": {"by the learned potential": 48, "by DFT, until clearly higher": 2}, "in_PBE0-D3(BJ)": {"bonds_to_the_centre": [{"ligand": "Cp", "count": 2, "binds": "by 5 of its 5 possible donor atoms", "distances_Å": {"Hf–C": [2.522, 2.541, 2.542, 2.546, 2.547]}, "sum_of_those_bonds'_orders": 1.11, "ligand's_intrinsic_charge_e": -0.33}, {"ligand": "OEt", "count": 2, "distances_Å": {"Hf–O": 1.952}, "bond_order": 0.93, "relaxed_force_constant_N_per_m": 269, "ligand's_intrinsic_charge_e": -0.38}], "angles_degrees": {"Cp–Hf–Cp": [128], "Cp–Hf–O": [106, 107], "O–Hf–O": [101]}, "centre's_charge_e": {"intrinsic": 1.43, "Bader": 2.43}, "dipole_moment_D": 0.59, "highest_filled_level_eV": -6.33, "orbital_gap_eV": 6.11, "zero_point_energy_kJ_per_mol": 811.6, "entropy_at_298_K_J_per_mol_K": 581, "strongest_harmonic_infrared_bands_[cm⁻¹,km/mol]": [[817, 363], [1192, 380], [1214, 335], [2972, 179], [3124, 129]], "atoms_Å": "Hf 0.000 0.000 0.000; C 1.277 -1.633 1.437; C 2.232 -1.093 0.554; C 2.381 0.272 0.850; C 1.539 0.575 1.946; C 0.864 -0.599 2.313; H 0.944 -2.659 1.460; H 2.704 -1.617 -0.261; H 3.015 0.969 0.325; H 1.416 1.546 2.401; H 0.149 -0.695 3.115; C -2.349 -0.212 -0.951; C -2.024 -1.486 -0.428; C -1.911 -1.367 0.965; C -2.154 -0.015 1.310; C -2.449 0.686 0.125; H -2.484 0.031 -1.994; H -1.863 -2.385 -1.004; H -1.672 -2.164 1.652; H -2.146 0.401 2.307; H -2.636 1.744 0.048; C 1.635 3.137 -1.704; C 0.903 3.041 -0.381; O 0.085 1.923 -0.324; H 2.261 2.256 -1.860; H 0.924 3.192 -2.530; H 2.269 4.026 -1.732; H 1.636 3.024 0.441; H 0.292 3.942 -0.233; C 0.158 0.235 -3.916; C 0.186 -0.994 -3.031; O 0.573 -0.688 -1.735; H -0.143 -0.026 -4.933; H 1.145 0.699 -3.955; H -0.543 0.974 -3.523; H 0.884 -1.732 -3.449; H -0.807 -1.468 -3.034"}}, {"species": "HfCp2(OEt)", "name": "bis(cyclopentadienyl)(ethoxo)hafnium", "formula": "C12H15HfO", "spin": "doublet", "⟨S²⟩_in_ωB97M-V": 0.752, "starts_relaxed": {"by the learned potential": 32, "by DFT, until clearly higher": 3}, "in_PBE0-D3(BJ)": {"bonds_to_the_centre": [{"ligand": "Cp", "count": 1, "binds": "by 5 of its 5 possible donor atoms", "distances_Å": {"Hf–C": [2.45, 2.47, 2.472, 2.538, 2.538]}, "sum_of_those_bonds'_orders": 1.25, "ligand's_intrinsic_charge_e": -0.36}, {"ligand": "Cp", "count": 1, "binds": "by 5 of its 5 possible donor atoms", "distances_Å": {"Hf–C": [2.464, 2.464, 2.467, 2.512, 2.513]}, "sum_of_those_bonds'_orders": 1.28, "ligand's_intrinsic_charge_e": -0.35}, {"ligand": "OEt", "count": 1, "distances_Å": {"Hf–O": 1.935}, "bond_order": 1.0, "relaxed_force_constant_N_per_m": 314, "ligand's_intrinsic_charge_e": -0.35}], "angles_degrees": {"Cp–Hf–Cp": [134], "Cp–Hf–O": [111, 115]}, "centre's_charge_e": {"intrinsic": 1.06, "Bader": 1.92}, "centre's_intrinsic_spin_population": 0.92, "dipole_moment_D": 0.58, "highest_filled_level_eV": -3.98, "orbital_gap_eV": 3.0, "zero_point_energy_kJ_per_mol": 624.8, "entropy_at_298_K_J_per_mol_K": 517, "strongest_harmonic_infrared_bands_[cm⁻¹,km/mol]": [[795, 171], [817, 87], [1210, 424], [2972, 80], [3125, 64]], "atoms_Å": "Hf 0.000 0.000 0.000; C 0.881 2.233 -0.825; C 1.971 1.354 -0.618; C 2.052 1.095 0.771; C 0.988 1.773 1.411; C 0.278 2.488 0.417; H 0.554 2.614 -1.780; H 2.649 0.994 -1.376; H 2.763 0.441 1.251; H 0.782 1.785 2.470; H -0.594 3.101 0.586; C -1.598 -1.442 -1.297; C -1.456 -0.210 -1.981; C -2.021 0.797 -1.163; C -2.456 0.198 0.044; C -2.210 -1.193 -0.061; H -1.247 -2.401 -1.648; H -1.052 -0.077 -2.972; H -2.088 1.845 -1.407; H -2.951 0.696 0.863; H -2.412 -1.928 0.704; C 0.515 -3.158 2.567; C 0.678 -2.967 1.073; O 0.750 -1.623 0.740; H -0.403 -2.679 2.914; H 0.470 -4.219 2.819; H 1.354 -2.709 3.102; H -0.162 -3.446 0.547; H 1.591 -3.472 0.734"}}, {"species": "OEt", "name": "ethoxyl radical", "formula": "C2H5O", "smiles": "CC[O]", "spin": "doublet", "⟨S²⟩_in_ωB97M-V": 0.754}], "run_times": ["search over shapes, conformers and spins, with the learned potential OrbMol-v2, 3 runs (8 to 37 atoms): 22 to 541 s each on 4 vCPUs (AMD EPYC).", "PBE0-D3(BJ) relaxations and vibrations, in the DFT code, 2 runs (29 to 37 atoms): 959 to 1,711 s each on 16 vCPUs (AMD EPYC).", "single points in four functionals, with PBE0's charges and bond orders, in the DFT code, 2 runs (29 to 37 atoms): 342 to 558 s each on 16 vCPUs (AMD EPYC).", "PBE0-D3(BJ) relaxations and vibrations, in the DFT code (8 atoms): 45 s on 4 vCPUs (AMD EPYC).", "single points in four functionals, with PBE0's charges and bond orders, in the DFT code (8 atoms): 31 s on 4 vCPUs (AMD EPYC).", "PBE0 single points without and with spin–orbit coupling, in the DFT code, 2 runs (29 to 37 atoms): 61 to 234 s each on 16 vCPUs (AMD EPYC).", "CCSD(T) in a triple-zeta basis, and MP2 in a quadruple-zeta one, in the DFT code, 2 runs (29 to 37 atoms): 186 to 476 s each on one H200.", "PBE0 single points without and with spin–orbit coupling, in the DFT code (8 atoms): 19 s on 4 vCPUs (AMD EPYC).", "CCSD(T) in a triple-zeta basis, and MP2 in a quadruple-zeta one, in the DFT code (8 atoms): 27 s on 8 vCPUs (AMD EPYC).", "PBE0-D3(BJ) single points of the two unrelaxed fragments, in the DFT code (29 atoms): 40 s on 16 vCPUs (AMD EPYC)."]}